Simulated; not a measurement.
{"formula": "Li2GeO3", "space_group": "Cmc2_1", "property": "the optical frequencies, with the atoms that move in each", "method": {"name": "lattice dynamics at Γ, starting from the crystal as relaxed in r²SCAN+D4", "program": "our DFT code", "run_in": "r²SCAN+D4", "as_run": ["Our DFT code calculated the vibrations at Γ from displacements in r²SCAN+D4, for the relaxed crystal."], "in_general": "The harmonic frequencies at the zone centre of the primitive cell are calculated in the ground state's own method and magnetic order, for a metal or an insulator. They leave out the longitudinal shift, anharmonicity and the rest of the zone, so they can't show that a crystal is stable. Against 15 or more crystals' measurements, r²SCAN's and HSE06's highest frequency was typically 2 or 3% off, more if soft. Our DFT code gives the force constants, or VASP the forces on displaced atoms, from which our own scripts take them. The scripts impose the crystal's symmetry and the acoustic sum rule, and find the modes."}, "notes": ["Our DFT code calculated the vibrations at Γ from displacements in r²SCAN+D4, for the relaxed crystal."], "structure": {"cell": {"a": 9.551, "b": 5.427, "c": 4.836}, "sites": [["Li", "8b", 0.1754, 0.1585, 0], ["Ge", "4a", 0, 0.3204, 0.4919], ["O", "4a", 0, 0.3645, 0.8638], ["O", "8b", 0.1536, 0.1808, 0.3973]], "relaxed_in": "r²SCAN+D4", "starting_structure": "a measured one from the Crystallography Open Database"}, "values": {"lowest_optical_vibration_at_Γ_in_cm⁻¹": 156, "highest_vibration_at_Γ_without_the_longitudinal_shift_in_cm⁻¹": 814}, "notes_on_the_results": {"notes": ["Optical vibrations at Γ in cm⁻¹, each with the element that has the largest share of its kinetic energy: 156 (62% Ge), 173 (53% Ge), 247 (89% O), 256 (72% Ge), 257 (87% O), 268 (40% O), 287 (55% O), 297 (63% O), 306 (76% O), 326 (58% O), 352 (71% Li), 374 (80% Li), 376 (66% Li), 379 (50% O), 398 (62% O), 399 (70% O), 408 (69% O), 446 (75% Li), 462 (77% Li), 470 (84% Li), 498 (77% O), 503 (81% Li), 512 (91% Li), 513 (74% Li), 513 (91% Li), 514 (78% Li), 566 (80% O), 682 (93% O), 724 (88% O), 799 (97% O), 813 (79% O), 813 (79% O), 814 (91% O). In a polar crystal these are the transverse frequencies.", "Each element's frequency in cm⁻¹, if one of its atoms moved in every primitive cell, all in step, with the other atoms held, as a root mean square over sites and directions: Li 431, Ge 364 and O 518. The root mean square of all the frequencies at Γ, with the three acoustic ones as zero, is 467 cm⁻¹."]}, "run_times": {"this_calculation": ["Our DFT code, r²SCAN+D4 finite-difference Γ-point phonons with their ground state (12 atoms, 96 k-points): 3.5 min on 16 vCPUs (AMD EPYC)."]}}